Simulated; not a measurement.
{"formula": "KVHSe2O7", "space_group": "P2_1/m", "property": "electronic permittivity and Born charges", "method": {"name": "HSE06 perturbation theory, with the ions held, on the structure from r²SCAN+U (U = 1 eV on V), in its magnetic order", "program": "dft", "known_error": "In our tests of HSE06 on 15 magnetic insulators, beside four in which it gave no value or didn't finish, the electronic permittivity was typically 6% from the measured one, and no crystal's mean error was much over 10%, except in two compounds of Eu, whose values were 20 and 51% too high, but no tested crystal was molecular or hydrogen-bonded."}, "notes": ["The indices and the reflectance, at normal incidence, hold well below the gap and above the vibrations, and the polarisability is by Clausius and Mossotti's relation. A single permittivity is a mean over directions, and the single index and the reflectance follow from the mean electronic permittivity. The principal indices are listed lowest first, and the birefringence is their spread.", "Tensors have x along a and y in the plane of a and b, and a Born tensor is that of the atom at its site's listed position, with a row for each direction of the field. An element's sites are numbered in the structure's order.", "The remaining notes are on the crystal's structure and ground state.", "r²SCAN+U can choose the wrong magnetic order, or give one to a crystal that really has none.", "A U can give moments to a compound with one d electron that really has none, as it does the metal SrVO₃, and VO₂, whose ions really pair."], "caution": "Some of these results are doubtful; see the notes after them.", "structure": {"cell": {"a": 4.08, "b": 10.468, "c": 7.846, "beta": 96.7}, "sites": [["K", "2e", 0.4018, 0.25, 0.9445], ["V", "2e", 0.5538, 0.25, 0.4425], ["H", "2a", 0, 0, 0], ["Se", "4f", 0.2058, 0.5109, 0.3098], ["O", "2e", 0.9527, 0.25, 0.4527], ["O", "4f", 0.114, 0.5739, 0.1082], ["O", "4f", 0.4274, 0.1205, 0.2606], ["O", "4f", 0.4879, 0.1169, 0.6193]], "relaxed_in": "r²SCAN+U (U = 1 eV on V)", "starting_structure": "a calculated one from the Materials Project"}, "values": {"electronic_permittivity": 3.17, "refractive_index": 1.78, "principal_refractive_indices": [1.652, 1.831, 1.85], "birefringence": 0.198, "reflectance_below_the_gap": 0.079, "electronic_polarisability_Å3_per_formula_unit": 16.7, "electronic_permittivity_tensor": [[2.99, 0, 0.31], [0, 3.42, 0], [0.31, 0, 3.1]], "born_charges_e": [{"site": "K", "mean": 1.25, "tensor": [[1.11, 0, -0.08], [0, 1.31, 0], [-0.05, 0, 1.33]]}, {"site": "V", "mean": 3.98, "tensor": [[4.07, 0, 0.79], [0, 4.91, 0], [0.11, 0, 2.96]]}, {"site": "H", "mean": 1.31, "tensor": [[0.66, -0.71, 0.9], [-0.1, 0.61, -0.58], [0.96, -1.96, 2.66]]}, {"site": "Se", "mean": 2.89, "tensor": [[2.33, -0.21, 0.52], [-0.03, 3.39, 0.33], [0.84, -0.33, 2.95]]}, {"site": "O1", "mean": -1.69, "tensor": [[-3.3, 0, -0.13], [0, -1.12, 0], [-0.14, 0, -0.66]]}, {"site": "O2", "mean": -1.79, "tensor": [[-1.0, -0.11, -0.94], [-0.04, -1.12, 0.12], [-0.47, -0.33, -3.25]]}, {"site": "O3", "mean": -1.75, "tensor": [[-1.25, -0.64, -0.14], [-1.09, -2.72, -0.34], [-0.23, -0.53, -1.28]]}, {"site": "O4", "mean": -1.77, "tensor": [[-1.34, 0.3, -0.17], [0.6, -2.39, 0.99], [-0.58, 0.82, -1.57]]}]}, "ground_state": {"method": "r²SCAN+U", "program": "dft", "energy_above_hull_meV_per_atom": 0, "magnetic_order": "antiferromagnetic"}, "notes_on_the_results": {"notes": ["The structure's stability wasn't tested in HSE06. In r²SCAN+U a vibration at Γ is imaginary, at 600i cm⁻¹."]}, "run_times": {"this_property": ["HSE06 single point (24 atoms, 20 k-points, spin-polarised): 8.0 min on 16 vCPUs (AMD EPYC).", "HSE06 DFPT permittivity and Born charges with their ground state (24 atoms, 20 k-points, further k-points of its own for the field's response, spin-polarised): 6.0 min on 32 vCPUs (AMD EPYC).", "Together these used 5.3 vCPU-hours."]}}